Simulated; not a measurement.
{"series": "Responses to fields and strains: Al0.75Sc0.25N with n Ga on cation sites, in a cell of 48 formula units, as a film at -2% strain", "what_changes": "the number n", "about": "These values are gathered from the members' own records, and the series may have further members that aren't given here. A pair of members is compared in the methods that have both. The methods disagree on it if two put it in opposite orders, each by more than any stated margin, and it's otherwise too close to tell if one is within that margin. Signs are counted likewise. A percentage is null where the mean size is within the margin. Agreement between methods doesn't show that they're right.", "quantities": [{"quantity": "the wurtzite phase's static permittivity along c", "methods_and_checks": ["DFT, for one domain at 0 K, from structures that the learned potential PET-MAD proposed. Each functional has its own relaxations. Against measurements, the static permittivity of stress-free cells in r²SCAN+rVV10 had errors of −35 to +15% (9 values) in AlN and its alloys."], "members": [{"member": "n = 0 (Al36Sc12N48)", "r²SCAN+rVV10": 10.96, "r²SCAN": 10.99, "PBEsol": 11.65, "LDA": 11.43}, {"member": "n = 4 (Al32Sc12Ga4N48)", "r²SCAN+rVV10": 11.0, "r²SCAN": 11.04, "PBEsol": 11.68, "LDA": 11.43}, {"member": "n = 8 (Al28Sc12Ga8N48)", "r²SCAN+rVV10": 11.05, "r²SCAN": 11.1, "PBEsol": 11.7, "LDA": 11.44}], "agreement": {"margin": 0.05, "all methods": {"on_each_member's_sign": {"agree": 3, "disagree": 0}, "on_each_pair's_order": {"agree": 0, "disagree": 0, "too_close_to_tell": 3}}, "r²SCAN against r²SCAN+rVV10": {"on_each_member's_sign": {"agree": 3, "disagree": 0}, "on_each_pair's_order": {"agree": 1, "disagree": 0, "too_close_to_tell": 2}, "mean_difference": 0.04, "mean_absolute_difference_as_percent_of_the_mean_size": 0.4, "mean_absolute_difference_in_changes_between_members_as_percent_of_their_mean_size": 22.2}, "PBEsol against r²SCAN+rVV10": {"on_each_member's_sign": {"agree": 3, "disagree": 0}, "on_each_pair's_order": {"agree": 0, "disagree": 0, "too_close_to_tell": 3}, "mean_difference": 0.673, "mean_absolute_difference_as_percent_of_the_mean_size": 6.1, "mean_absolute_difference_in_changes_between_members_as_percent_of_their_mean_size": 44.4}, "LDA against r²SCAN+rVV10": {"on_each_member's_sign": {"agree": 3, "disagree": 0}, "on_each_pair's_order": {"agree": 0, "disagree": 0, "too_close_to_tell": 3}, "mean_difference": 0.43, "mean_absolute_difference_as_percent_of_the_mean_size": 3.9, "mean_absolute_difference_in_changes_between_members_as_percent_of_their_mean_size": 88.9}}}, {"quantity": "the wurtzite phase's e33, in C/m²", "methods_and_checks": ["DFT, for one domain at 0 K, from structures that the learned potential PET-MAD proposed. Each functional has its own relaxations. Against measurements, the constants e of stress-free cells in r²SCAN+rVV10 had errors of −13 to +24% (14 values) in AlN and its alloys."], "members": [{"member": "n = 0 (Al36Sc12N48)", "r²SCAN+rVV10": 1.66, "r²SCAN": 1.59, "PBEsol": 1.72, "LDA": 1.83}, {"member": "n = 4 (Al32Sc12Ga4N48)", "r²SCAN+rVV10": 1.55, "r²SCAN": 1.49, "PBEsol": 1.6, "LDA": 1.69}, {"member": "n = 8 (Al28Sc12Ga8N48)", "r²SCAN+rVV10": 1.46, "r²SCAN": 1.4, "PBEsol": 1.49, "LDA": 1.58}], "agreement": {"margin": 0.015, "all methods": {"on_each_member's_sign": {"agree": 3, "disagree": 0}, "on_each_pair's_order": {"agree": 3, "disagree": 0}}, "r²SCAN against r²SCAN+rVV10": {"on_each_member's_sign": {"agree": 3, "disagree": 0}, "on_each_pair's_order": {"agree": 3, "disagree": 0}, "mean_difference": -0.0633, "mean_absolute_difference_as_percent_of_the_mean_size": 4.1, "mean_absolute_difference_in_changes_between_members_as_percent_of_their_mean_size": 5.0}, "PBEsol against r²SCAN+rVV10": {"on_each_member's_sign": {"agree": 3, "disagree": 0}, "on_each_pair's_order": {"agree": 3, "disagree": 0}, "mean_difference": 0.0467, "mean_absolute_difference_as_percent_of_the_mean_size": 3.0, "mean_absolute_difference_in_changes_between_members_as_percent_of_their_mean_size": 15.0}, "LDA against r²SCAN+rVV10": {"on_each_member's_sign": {"agree": 3, "disagree": 0}, "on_each_pair's_order": {"agree": 3, "disagree": 0}, "mean_difference": 0.143, "mean_absolute_difference_as_percent_of_the_mean_size": 9.2, "mean_absolute_difference_in_changes_between_members_as_percent_of_their_mean_size": 25.0}}}, {"quantity": "the wurtzite phase's d33 with its plane clamped, in pm/V", "methods_and_checks": ["DFT, for one domain at 0 K, from structures that the learned potential PET-MAD proposed. Each functional has its own relaxations. Against measurements, the constants d of stress-free cells in r²SCAN+rVV10 had errors of −22 to +28% (9 values) in AlN and its alloys."], "members": [{"member": "n = 0 (Al36Sc12N48)", "r²SCAN+rVV10": 5.49, "r²SCAN": 5.25, "PBEsol": 6.19, "LDA": 6.37}, {"member": "n = 4 (Al32Sc12Ga4N48)", "r²SCAN+rVV10": 5.04, "r²SCAN": 4.82, "PBEsol": 5.6, "LDA": 5.73}, {"member": "n = 8 (Al28Sc12Ga8N48)", "r²SCAN+rVV10": 4.69, "r²SCAN": 4.48, "PBEsol": 5.14, "LDA": 5.25}], "agreement": {"margin": 0.05, "all methods": {"on_each_member's_sign": {"agree": 3, "disagree": 0}, "on_each_pair's_order": {"agree": 3, "disagree": 0}}, "r²SCAN against r²SCAN+rVV10": {"on_each_member's_sign": {"agree": 3, "disagree": 0}, "on_each_pair's_order": {"agree": 3, "disagree": 0}, "mean_difference": -0.223, "mean_absolute_difference_as_percent_of_the_mean_size": 4.4, "mean_absolute_difference_in_changes_between_members_as_percent_of_their_mean_size": 3.8}, "PBEsol against r²SCAN+rVV10": {"on_each_member's_sign": {"agree": 3, "disagree": 0}, "on_each_pair's_order": {"agree": 3, "disagree": 0}, "mean_difference": 0.57, "mean_absolute_difference_as_percent_of_the_mean_size": 11.2, "mean_absolute_difference_in_changes_between_members_as_percent_of_their_mean_size": 31.3}, "LDA against r²SCAN+rVV10": {"on_each_member's_sign": {"agree": 3, "disagree": 0}, "on_each_pair's_order": {"agree": 3, "disagree": 0}, "mean_difference": 0.71, "mean_absolute_difference_as_percent_of_the_mean_size": 14.0, "mean_absolute_difference_in_changes_between_members_as_percent_of_their_mean_size": 40.0}}}, {"quantity": "the wurtzite phase's thickness coupling kt², in %", "methods_and_checks": ["DFT, for one domain at 0 K, from structures that the learned potential PET-MAD proposed. Each functional has its own relaxations. Against measurements, the coupling of stress-free cells in r²SCAN+rVV10 had errors of −4 to +94% (7 values) in AlN and its alloys."], "members": [{"member": "n = 0 (Al36Sc12N48)", "r²SCAN+rVV10": 8.6, "r²SCAN": 7.9, "PBEsol": 9.4, "LDA": 10.3}, {"member": "n = 4 (Al32Sc12Ga4N48)", "r²SCAN+rVV10": 7.4, "r²SCAN": 6.8, "PBEsol": 8.0, "LDA": 8.7}, {"member": "n = 8 (Al28Sc12Ga8N48)", "r²SCAN+rVV10": 6.5, "r²SCAN": 6.0, "PBEsol": 6.9, "LDA": 7.6}], "agreement": {"margin": 0.15, "all methods": {"on_each_member's_sign": {"agree": 3, "disagree": 0}, "on_each_pair's_order": {"agree": 3, "disagree": 0}}, "r²SCAN against r²SCAN+rVV10": {"on_each_member's_sign": {"agree": 3, "disagree": 0}, "on_each_pair's_order": {"agree": 3, "disagree": 0}, "mean_difference": -0.6, "mean_absolute_difference_as_percent_of_the_mean_size": 8.0, "mean_absolute_difference_in_changes_between_members_as_percent_of_their_mean_size": 9.5}, "PBEsol against r²SCAN+rVV10": {"on_each_member's_sign": {"agree": 3, "disagree": 0}, "on_each_pair's_order": {"agree": 3, "disagree": 0}, "mean_difference": 0.6, "mean_absolute_difference_as_percent_of_the_mean_size": 8.0, "mean_absolute_difference_in_changes_between_members_as_percent_of_their_mean_size": 19.0}, "LDA against r²SCAN+rVV10": {"on_each_member's_sign": {"agree": 3, "disagree": 0}, "on_each_pair's_order": {"agree": 3, "disagree": 0}, "mean_difference": 1.37, "mean_absolute_difference_as_percent_of_the_mean_size": 18.2, "mean_absolute_difference_in_changes_between_members_as_percent_of_their_mean_size": 28.6}}}, {"quantity": "the wurtzite phase's C33, in GPa", "methods_and_checks": ["DFT, for one domain at 0 K, from structures that the learned potential PET-MAD proposed. Each functional has its own relaxations. Against measurements, the stiffness of stress-free cells in r²SCAN+rVV10 had errors of −16 to +14% (19 values) in AlN and its alloys."], "members": [{"member": "n = 0 (Al36Sc12N48)", "r²SCAN+rVV10": 302.0, "r²SCAN": 303.0, "PBEsol": 278.0, "LDA": 287.0}, {"member": "n = 4 (Al32Sc12Ga4N48)", "r²SCAN+rVV10": 308.0, "r²SCAN": 308.0, "PBEsol": 285.0, "LDA": 296.0}, {"member": "n = 8 (Al28Sc12Ga8N48)", "r²SCAN+rVV10": 311.0, "r²SCAN": 312.0, "PBEsol": 290.0, "LDA": 301.0}], "agreement": {"margin": 1.5, "all methods": {"on_each_member's_sign": {"agree": 3, "disagree": 0}, "on_each_pair's_order": {"agree": 3, "disagree": 0}}, "r²SCAN against r²SCAN+rVV10": {"on_each_member's_sign": {"agree": 3, "disagree": 0}, "on_each_pair's_order": {"agree": 3, "disagree": 0}, "mean_difference": 0.667, "mean_absolute_difference_as_percent_of_the_mean_size": 0.2, "mean_absolute_difference_in_changes_between_members_as_percent_of_their_mean_size": 11.1}, "PBEsol against r²SCAN+rVV10": {"on_each_member's_sign": {"agree": 3, "disagree": 0}, "on_each_pair's_order": {"agree": 3, "disagree": 0}, "mean_difference": -22.7, "mean_absolute_difference_as_percent_of_the_mean_size": 7.4, "mean_absolute_difference_in_changes_between_members_as_percent_of_their_mean_size": 33.3}, "LDA against r²SCAN+rVV10": {"on_each_member's_sign": {"agree": 3, "disagree": 0}, "on_each_pair's_order": {"agree": 3, "disagree": 0}, "mean_difference": -12.3, "mean_absolute_difference_as_percent_of_the_mean_size": 4.0, "mean_absolute_difference_in_changes_between_members_as_percent_of_their_mean_size": 55.6}}}]}